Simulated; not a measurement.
{"title": "On GaF₃(01-12) at its fivefold site, one Ga atom takes 3 Me₂amd in exchange for the surface's halide", "sort": "ligand exchange", "process": "A model of a step in thermal atomic layer etching. Materials and reagents are varied systematically, so this pair needn't be a known or workable etch.", "surface": "GaF₃(01-12) at its fivefold site. The reacting atom is one of the top Ga atoms, chosen for its low coordination. It starts with 5 F as neighbours, of which no F is terminal.", "notation": "Each energy is that of its equation's right side less the left, so it's negative where energy is released. What isn't in square brackets is a gas. Me₂amd is N,N'-dimethylacetamidinate.", "series": [{"series": "On fluorides and fluorinated surfaces, a metal atom takes 3 Me₂amd in exchange for the surface's halide", "what_changes": "the surface", "here": "GaF₃(01-12) at its fivefold site"}, {"series": "On surfaces of GaF₃, a metal atom takes 3 Me₂amd in exchange for the surface's halide", "what_changes": "the face or the site", "here": "GaF₃(01-12) at its fivefold site"}, {"series": "On the fivefold site of the (01-12) face of a trifluoride of corner-sharing octahedra, a metal atom takes 3 Me₂amd in exchange for the surface's halide", "what_changes": "the compound", "here": "GaF₃"}, {"series": "On GaF₃(01-12) at its fivefold site, one Ga atom takes 3 of an anionic ligand in exchange for the surface's halide", "what_changes": "the ligand", "here": "Me₂amd"}, {"series": "On GaF₃(01-12) at its fivefold site, one Ga atom takes one Me₂amd after another", "what_changes": "their number", "here": 3}, {"series": "On fluorides and fluorinated surfaces, a metal atom takes as many Me₂amd as its valence", "what_changes": "the surface", "here": "GaF₃(01-12) at its fivefold site"}], "method": {"slab": "The slab was cut from the crystal, at r²SCAN+rVV10's lattice, as a stoichiometric and nonpolar one whose ending the learned potential PET-MAD chose. Both its sides were relaxed in r²SCAN+rVV10 before its lowest atoms were held. For this record DFT relaxed all but the 56 held atoms of the slab's 192 (Ga₄₈F₁₄₄), in a periodic cell of 14.21 by 14.21 Å at 86° (2.01 nm²) that is 30 Å high.", "dft": "Plane-wave PAW DFT in our DFT code, with a cutoff of 570 eV (around which the plane waves fade out), the Γ point alone, Gaussian smearing of 0.02 eV and a dipole correction. Each gas is one molecule in a box, at the same cutoff. Structures were converged on r²SCAN+rVV10's own forces, to 0.03 eV/Å unless a doubt says otherwise, by our optimiser, in which a learned potential only chooses the next point. Each energy is then a single point with a search for lower electronic states, magnetic ones included. The values in HSE06-D3(BJ), rev-vdW-DF2, RPBE and ωB97M-V are such single points on r²SCAN+rVV10's structures, and not those methods' own minima or saddles. RPBE has no dispersion term, so can put a state that dispersion binds, as it does a large adsorbed molecule, far too high.", "search": "Each changed surface was searched with the potential PET-MAD-S 1.6, learned from r²SCAN without spin, with D3(BJ) added, in 480 to 816 relaxations from random starts, short hot dynamics, ligands placed anew and hops of anions. Only forms in which every ligand is whole and bonded to the reacting atom, and no other metal atom has moved by over 1.6 Å, were counted. Those counts include a deeper search, from new starts and with more moves of anions, for the surface with 2 Me₂amd on its Ga atom and 2 F fewer, the surface with 3 Me₂amd on its Ga atom and 3 F fewer and the surface without its Ga atom and 3 F. The vacancy was also searched without the limit on moves. More starts were then made from these states' forms and their relatives' (with other ligands, or more or fewer, on this slab or a like one), and most were first relaxed and ranked with a second learned potential. Such a start led DFT to the given form of [the surface with 2 Me₂amd on its Ga atom and 2 F fewer], [the surface with 3 Me₂amd on its Ga atom and 3 F fewer] and [the surface without its Ga atom and 3 F, with its other metal atoms free to change sites]. This record's counts and times leave out that ranking, and the starts that weren't kept. Molecules' shapes and spins were searched with the learned potential OrbMol-v2. DFT relaxed the lowest one or few of each, and its own lowest is given. A lower form may exist.", "crystal": "The bulk crystal is GaF₃ in the space group R-3c, relaxed in r²SCAN+rVV10, with a 5×5×5 mesh of k-points."}, "known_errors": ["This sort missed our check against the temperatures at which chlorosilanes and TiCl₄ begin to etch fluoride powders, which tests only an order. Over 17 cases, the energy of an atom's whole removal from one flat face in r²SCAN+rVV10 put 28 of 38 like pairs (74%) in the measured order, where the mark was 75% and chance gives 50%. Those cases rest on seven slabs, and no other ligand or sort of surface was tested.", "A search with twice the effort and another seed led DFT to a form of one of the changed surfaces over 0.1 eV lower in 11 of 46 repeated cases (by up to 1.33 eV). Those repeats were made without any deeper search. On halides, slabs with 1.5 to 2.1 times the atoms changed 12 cases' energies by 0.076 eV on average (2.1% of their mean size), and by at most 0.22. VASP, on the same structures and where it found the same total moments, changed 26 cases' energies by 0.035 eV on average (1.3% of their mean size), and by at most 0.18. A finer k-mesh changed 24 cases' energies by 0.007 eV on average (0.2% of their mean size), and by at most 0.08.", "With two or more ligands on the atom, one search alone can miss a far lower form. ", "Molecules and crystals passed our check of the changes between like cases, against measured or tabulated enthalpies, which include the vibrations that these energies lack. r²SCAN+rVV10's mean errors, with their shares of the enthalpies' mean size, were 0.17 eV (5%) for 19 sublimations of halides, 0.10 eV (9%) for 13 gaseous dimers and adducts, 0.31 eV (33%) for 9 gas reactions that each exchange two to four F for Cl (half of it from InF₃ alone) and 0.33 eV (35%) for 4 reactions that form gaseous acetylacetonates. In the first two groups its values mostly lie above the enthalpies. On r²SCAN+rVV10's structures the four shares were 4, 8, 50 and 52% in HSE06-D3(BJ); 11, 10, 39 and 46% in rev-vdW-DF2; 43, 42, 41 and 53% in RPBE; 4, 5, 35 and 24% in ωB97M-V.", "Energies are electronic ones, extrapolated to no smearing, with no zero-point, thermal or entropy terms and no spin–orbit coupling. They hold for this slab and coverage, and the slab's size wasn't varied for this case.", "These are differences between minima. No barrier was calculated, nor any decomposition of the ligands, and each gas is the one written molecule, though some would condense or form larger ones."], "values": [{"quantity": "energy to take up the last ligand from its acid", "definition": "[the surface with 2 Me₂amd on its Ga atom and 2 F fewer] + H(Me₂amd) → [the surface with 3 Me₂amd on its Ga atom and 3 F fewer] + HF", "eV": {"r²SCAN+rVV10": 0.8, "HSE06-D3(BJ)": 0.56, "rev-vdW-DF2": 0.53, "ωB97M-V": 0.72}}, {"quantity": "energy for the atom to leave with its ligands", "definition": "[the surface with 3 Me₂amd on its Ga atom and 3 F fewer] → [the surface without its Ga atom and 3 F] + Ga(Me₂amd)₃", "eV": {"r²SCAN+rVV10": 5.01, "HSE06-D3(BJ)": 4.3, "rev-vdW-DF2": 4.07, "RPBE": 0.16, "ωB97M-V": 5.06}, "agreement": "The 4 methods with dispersion agree on the sign, and span 0.99 eV, or 20% of r²SCAN+rVV10's value. RPBE, without dispersion, has the same sign as r²SCAN+rVV10."}, {"quantity": "energy for the atom to leave as its plain halide", "definition": "[the starting surface] → [the surface without its Ga atom and 3 F] + GaF₃", "eV": {"r²SCAN+rVV10": 4.76, "HSE06-D3(BJ)": 4.23, "rev-vdW-DF2": 3.73, "RPBE": 2.28, "ωB97M-V": 4.55}, "agreement": "The 4 methods with dispersion agree on the sign, and span 1.03 eV, or 22% of r²SCAN+rVV10's value. RPBE, without dispersion, has the same sign as r²SCAN+rVV10."}, {"quantity": "energy of the whole removal from this site", "definition": "[the starting surface] + 3 H(Me₂amd) → [the surface without its Ga atom and 3 F] + Ga(Me₂amd)₃ + 3 HF", "eV": {"r²SCAN+rVV10": 4.83, "HSE06-D3(BJ)": 4.19, "rev-vdW-DF2": 3.84, "RPBE": 3.1, "ωB97M-V": 4.66}, "agreement": "The 4 methods with dispersion agree on the sign, and span 0.99 eV, or 20% of r²SCAN+rVV10's value. RPBE, without dispersion, has the same sign as r²SCAN+rVV10."}, {"quantity": "energy of the vacancy's healing", "definition": "[the surface without its Ga atom and 3 F] → [the surface without its Ga atom and 3 F, with its other metal atoms free to change sites]", "eV": {"r²SCAN+rVV10": -1.06, "HSE06-D3(BJ)": -1.05, "rev-vdW-DF2": -1.06, "RPBE": -1.36, "ωB97M-V": -1.1}, "agreement": "The 4 methods with dispersion agree on the sign, and span 0.05 eV, or 5% of r²SCAN+rVV10's value. RPBE, without dispersion, has the same sign as r²SCAN+rVV10."}, {"quantity": "energy of the whole removal from the bulk crystal", "definition": "[one Ga atom's share of the bulk crystal] + 3 H(Me₂amd) → Ga(Me₂amd)₃ + 3 HF", "eV": {"r²SCAN+rVV10": 3.0, "HSE06-D3(BJ)": 2.49, "rev-vdW-DF2": 2.32, "RPBE": 1.96, "ωB97M-V": 2.86}, "agreement": "The 4 methods with dispersion agree on the sign, and span 0.68 eV, or 23% of r²SCAN+rVV10's value. RPBE, without dispersion, has the same sign as r²SCAN+rVV10."}], "notes": ["In the search for the surface with 2 Me₂amd on its Ga atom and 2 F fewer, the learned potential met a form 2.88 eV below the given one, in which a ligand broke up or bonded to another atom than a metal's, and which DFT didn't calculate. That form was passed over, so the state may be metastable.", "In the search for the surface with 3 Me₂amd on its Ga atom and 3 F fewer, the learned potential met a form 3.54 eV below the given one, in which a ligand broke up or bonded to another atom than a metal's, and which DFT didn't calculate. That form was passed over, so the state may be metastable.", "With 3 Me₂amd, the Ga atom has moved 2.2 Å from its site, and is already partly removed.", "The energies of leaving and removal are to the vacancy at the atom's own site. Adding the energy of healing gives them once its neighbours have moved."], "states": {"about": "All of these are r²SCAN+rVV10's, unless a key names another method. An atom's number is its place in the cell, and a bonded neighbour is any atom within about 1.3 times the sum of the covalent radii. A slab's gap and edges are those of the whole thin slab at its k-points, surface states and underside included, so they aren't the material's own. Where a molecule has no bound empty level, its LUMO is a state of its box. The dipole is the whole cell's, and is positive where its positive end is on top. Numbers differ from state to state. Positions are those of the reacting atom, its ligands and their bonded neighbours, or of the atoms around a vacancy, with the vacuum along +z.", "each": [{"state": "the starting surface", "formula": "Ga₄₈F₁₄₄", "bonded_neighbours_Å": {"Ga44": "F173 1.83, F96 1.84, F172 1.84, F171 1.85, F175 1.85"}, "bonds_that_tie_it_to_the_surface_Å": {"Ga44": [1.83, 1.84, 1.84, 1.85, 1.85]}, "bader_charges_e": {"Ga44": 2.23}, "gap_eV": {"r²SCAN+rVV10": 4.49, "HSE06-D3(BJ)": 6.03}, "band_edges_from_the_vacuum_eV": {"r²SCAN+rVV10": {"highest_filled": -10.25, "lowest_empty": -5.76}, "HSE06-D3(BJ)": {"highest_filled": -11.43, "lowest_empty": -5.4}}, "dipole_e_Å": 0.0, "positions_Å": "Ga44 1.17 7.77 14.68; F96 -0.48 7.32 15.37; F171 2.97 8.10 14.45; F172 1.01 9.45 15.44; F173 0.60 8.18 12.99; F175 1.55 5.98 14.48"}, {"state": "the surface with 2 Me₂amd on its Ga atom and 2 F fewer", "formula": "Ga₄₈C₈H₁₈N₄F₁₄₂", "other_starts_relaxed_by_dft_lie_higher_by_eV": [0.2, 0.34, 0.44, 0.47, 0.69, 0.8], "bonded_neighbours_Å": {"Ga44": "F96 1.89, F171 1.90, F174 1.95, F172 2.07, N191 2.05, N206 2.21"}, "bonds_that_tie_it_to_the_surface_Å": {"Ga44": [1.89, 1.9, 1.95, 2.07]}, "ligands'_bonds_to_metal_atoms_Å": ["Me₂amd: N191–Ga44 2.05, N195–Ga45 1.93", "Me₂amd: N206–Ga44 2.21, N206–Ga48 2.09, N210–Ga29 1.99"], "rise_from_its_starting_place_Å": 0.58, "bader_charges_e": {"Ga44": 2.07, "N191": -1.27, "N195": -1.32, "N206": -1.18, "N210": -1.3, "sum over the ligands": -0.75}, "gap_eV": {"r²SCAN+rVV10": 2.64, "HSE06-D3(BJ)": 3.66}, "dipole_e_Å": 2.25}, {"state": "the surface with 3 Me₂amd on its Ga atom and 3 F fewer", "formula": "Ga₄₈C₁₂H₂₇N₆F₁₄₁", "other_starts_relaxed_by_dft_lie_higher_by_eV": [0.44], "bonded_neighbours_Å": {"Ga44": "F171 1.86, F96 1.90, N190 1.98, N209 2.00, N220 2.19"}, "bonds_that_tie_it_to_the_surface_Å": {"Ga44": [1.86, 1.9]}, "ligands'_bonds_to_metal_atoms_Å": ["Me₂amd: N190–Ga44 1.98, N194–Ga45 1.98", "Me₂amd: N205–Ga48 1.97, N209–Ga44 2.00", "Me₂amd: N220–Ga15 2.10, N220–Ga44 2.19, N224–Ga29 2.06"], "rise_from_its_starting_place_Å": 1.92, "bader_charges_e": {"Ga44": 1.96, "N190": -1.28, "N194": -1.26, "N205": -1.29, "N209": -1.28, "N220": -1.25, "N224": -1.29, "sum over the ligands": -1.32}, "gap_eV": {"r²SCAN+rVV10": 3.15, "HSE06-D3(BJ)": 4.17}, "band_edges_from_the_vacuum_eV": {"r²SCAN+rVV10": {"highest_filled": -5.81, "lowest_empty": -2.66}, "HSE06-D3(BJ)": {"highest_filled": -6.42, "lowest_empty": -2.25}}, "dipole_e_Å": 3.57, "positions_Å": "Ga15 -2.16 7.73 14.87; Ga29 -2.04 11.20 14.92; Ga44 0.31 8.25 16.60; Ga45 0.99 4.44 15.03; Ga48 1.52 11.21 15.12; F96 -0.38 7.18 15.20; F171 1.10 9.37 15.35; N190 1.40 6.87 17.49; C191 2.49 7.44 18.30; C192 1.14 5.57 17.70; C193 1.75 4.92 18.92; N194 0.38 4.84 16.88; C195 -0.38 3.75 17.52; H196 2.64 8.47 18.02; H197 3.42 6.91 18.09; H198 2.28 7.38 19.37; H199 1.50 3.87 18.97; H200 1.44 5.42 19.84; H201 2.84 5.01 18.86; H202 0.21 2.86 17.73; H203 -0.84 4.11 18.44; H204 -1.18 3.43 16.85; N205 1.44 11.60 17.04; C206 2.14 12.85 17.39; C207 0.91 10.92 18.06; C208 0.72 11.67 19.36; N209 0.53 9.64 18.03; C210 0.04 9.07 19.28; H211 1.46 13.71 17.39; H212 2.63 12.78 18.36; H213 2.93 13.03 16.67; H214 1.58 11.52 20.03; H215 -0.16 11.32 19.88; H216 0.61 12.73 19.18; H217 -0.03 7.99 19.18; H218 0.72 9.27 20.11; H219 -0.95 9.44 19.56; N220 -1.87 8.32 16.87; C221 -2.21 7.12 17.71; C222 -2.43 9.51 17.35; C223 -3.53 9.41 18.37; N224 -2.01 10.67 16.91; C225 -2.40 11.84 17.73; H226 -1.56 6.31 17.39; H227 -2.03 7.33 18.76; H228 -3.24 6.81 17.57; H229 -4.13 10.32 18.35; H230 -3.17 9.25 19.38; H231 -4.17 8.57 18.10; H232 -2.36 11.59 18.79; H233 -1.69 12.64 17.53; H234 -3.40 12.20 17.48"}, {"state": "H(Me₂amd)", "formula": "C₄H₁₀N₂", "other_starts_relaxed_by_dft_lie_higher_by_eV": [0.05], "bonded_neighbours_Å": {"H1": "N2 1.00"}, "bader_charges_e": {"H1": 0.39, "N6": -1.24}}, {"state": "HF", "formula": "HF", "bonded_neighbours_Å": {"H1": "F2 0.92"}, "bader_charges_e": {"H1": 0.72, "F2": -0.72}}, {"state": "the surface without its Ga atom and 3 F", "formula": "Ga₄₇F₁₄₁", "other_starts_relaxed_by_dft_lie_higher_by_eV": [0.08, 0.1, 0.12, 0.19], "bonded_neighbours_Å": {"F170": "Ga40 1.77", "F172": "Ga44 1.72", "F95": "Ga15 1.73", "Ga47": "F180 1.72, F158 1.84, F173 1.89, F166 1.92, F76 1.93", "Ga44": "F172 1.72, F168 1.85, F169 1.89, F98 1.91, F171 1.92", "Ga45": "F179 1.72, F140 1.83, F127 1.86, F148 1.94, F167 1.97", "Ga31": "F174 1.86, F138 1.87, F141 1.90, F139 1.91, F137 1.92, F140 1.94"}, "gap_eV": {"r²SCAN+rVV10": 4.33, "HSE06-D3(BJ)": 5.87}, "dipole_e_Å": 0.64, "positions_Å": "Ga31 8.52 7.81 14.83; Ga44 1.09 4.17 14.93; Ga45 5.00 7.67 15.12; Ga47 1.45 11.27 14.92; F95 12.64 7.85 16.36; F170 0.66 8.26 12.97; F172 1.39 5.84 15.25"}, {"state": "Ga(Me₂amd)₃", "formula": "GaC₁₂H₂₇N₆", "other_starts_relaxed_by_dft_lie_higher_by_eV": [0.13], "bonded_neighbours_Å": {"Ga1": "N17 2.06, N6 2.06, N36 2.06, N32 2.06, N21 2.06, N2 2.06, C19 2.49, C34 2.49, C4 2.49"}, "bader_charges_e": {"Ga1": 1.86, "N2": -1.32, "N6": -1.32, "N17": -1.32, "N21": -1.32, "N32": -1.32, "N36": -1.32}, "homo_lumo_gap_eV": {"r²SCAN+rVV10": 4.08, "HSE06-D3(BJ)": 4.32}, "positions_Å": "Ga1 10.18 9.94 10.07; N2 9.35 9.02 8.43; C3 8.11 8.86 7.71; C4 10.43 8.28 8.24; C5 10.60 7.27 7.14; N6 11.35 8.53 9.15; C7 12.68 7.99 9.09; H8 7.38 9.55 8.12; H9 7.69 7.85 7.81; H10 8.20 9.08 6.64; H11 10.80 6.28 7.56; H12 11.47 7.54 6.53; H13 9.73 7.21 6.50; H14 12.70 6.89 9.10; H15 13.24 8.31 8.20; H16 13.24 8.33 9.96; N17 11.61 10.96 11.13; C18 12.26 11.06 12.41; C19 11.70 11.90 10.20; C20 12.62 13.07 10.30; N21 10.88 11.66 9.19; C22 10.87 12.40 7.96; H23 12.05 10.15 12.98; H24 11.92 11.91 13.00; H25 13.36 11.14 12.32; H26 12.54 13.73 9.44; H27 13.66 12.73 10.38; H28 12.40 13.64 11.21; H29 10.56 13.44 8.09; H30 11.84 12.39 7.44; H31 10.15 11.93 7.28; N32 9.38 8.78 11.58; C33 9.48 7.49 12.20; C34 8.39 9.64 11.78; C35 7.31 9.48 12.80; N36 8.46 10.67 10.95; C37 7.62 11.82 11.05; H38 10.35 6.98 11.79; H39 8.61 6.85 12.01; H40 9.61 7.55 13.29; H41 7.33 10.33 13.49; H42 6.32 9.50 12.32; H43 7.41 8.56 13.37; H44 7.74 12.36 12.01; H45 6.55 11.58 10.95; H46 7.87 12.52 10.25"}, {"state": "GaF₃", "formula": "GaF₃", "bonded_neighbours_Å": {"Ga1": "F4 1.72, F2 1.72, F3 1.72"}, "bader_charges_e": {"Ga1": 2.07, "F4": -0.69}}, {"state": "the surface without its Ga atom and 3 F, with its other metal atoms free to change sites", "formula": "Ga₄₇F₁₄₁", "other_starts_relaxed_by_dft_lie_higher_by_eV": [0.74, 0.94, 0.95, 1.15, 1.26], "bonded_neighbours_Å": {"F172": "Ga45 1.95, Ga44 1.96", "Ga45": "F95 1.85, F170 1.86, F169 1.90, F172 1.95, F97 1.98, F96 1.99", "F169": "Ga45 1.90, Ga47 1.97", "F170": "Ga45 1.86, Ga40 1.89", "F95": "Ga45 1.85, Ga15 1.92", "Ga15": "F174 1.71, F179 1.89, F99 1.90, F177 1.91, F95 1.92", "Ga31": "F139 1.72, F138 1.84, F137 1.90, F166 1.91, F127 2.01", "Ga16": "F102 1.85, F101 1.87, F100 1.89, F177 1.90, F99 1.91, F98 1.93"}, "gap_eV": {"r²SCAN+rVV10": 4.44, "HSE06-D3(BJ)": 5.98}, "dipole_e_Å": 0.3}]}, "run_times": ["r²SCAN+rVV10 relaxation in our DFT code, with the learned potential PET-MAD choosing the steps, 24 runs (188 to 234 atoms): 59 to 1,498 s each on 16 vCPUs (AMD EPYC, AMD EPYC 9755, Intel Xeon).", "r²SCAN+rVV10 single point in our DFT code, with a search for lower electronic states, 24 runs (188 to 234 atoms): 98 to 1,383 s each on 16 vCPUs (AMD EPYC, AMD EPYC 9755, Intel Xeon, Intel Xeon 6975P-C).", "search for low forms with the learned potential PET-MAD and D3(BJ), 9 runs (188 to 234 atoms): 2,524 to 12,610 s each on 16 vCPUs (AMD EPYC, Intel Xeon).", "search for low forms with the learned potential PET-MAD and D3(BJ) (192 atoms): 2,441 s on 32 vCPUs (Intel Xeon).", "rev-vdW-DF2 single point in our DFT code, with a search for lower electronic states, 5 runs (188 to 234 atoms): 71 to 275 s each on 16 vCPUs (AMD EPYC, AMD EPYC 9755).", "RPBE single point in our DFT code, with a search for lower electronic states, 5 runs (188 to 234 atoms): 50 to 233 s each on 16 vCPUs (AMD EPYC, AMD EPYC 9755).", "HSE06-D3(BJ) single point in our DFT code, with a search for lower electronic states, 2 runs (188 to 192 atoms): 20 to 21 s each on one H200.", "ωB97M-V single point in our DFT code, with a search for lower electronic states (192 atoms): 58 s on one H200.", "HSE06-D3(BJ) single point in our DFT code, with a search for lower electronic states, 3 runs (188 to 234 atoms): 21 to 26 s each on one H100.", "ωB97M-V single point in our DFT code, with a search for lower electronic states, 4 runs (188 to 234 atoms): 59 to 80 s each on one H100.", "search for a molecule's low forms with the learned potential OrbMol-v2, 4 runs (2 to 46 atoms): 16 to 519 s each on 8 vCPUs (AMD EPYC).", "r²SCAN+rVV10 relaxation of a molecule in our DFT code, with the learned potential OrbMol-v2 choosing the steps, 6 runs (2 to 46 atoms): 12 to 159 s each on 16 vCPUs (AMD EPYC, Intel Xeon).", "r²SCAN+rVV10 single point of a molecule in our DFT code, with a search for lower electronic states, 4 runs (2 to 16 atoms): 29 to 47 s each on 8 vCPUs (AMD EPYC).", "rev-vdW-DF2 single point of a molecule in our DFT code, with a search for lower electronic states, 3 runs (2 to 16 atoms): 18 to 47 s each on 8 vCPUs (AMD EPYC).", "RPBE single point of a molecule in our DFT code, with a search for lower electronic states, 3 runs (2 to 16 atoms): 9 to 29 s each on 8 vCPUs (AMD EPYC).", "HSE06-D3(BJ) single point of a molecule in our DFT code, with a search for lower electronic states, 2 runs (16 to 46 atoms): 27 to 387 s each on 16 vCPUs (AMD EPYC, Intel Xeon).", "ωB97M-V single point of a molecule in our DFT code, with a search for lower electronic states (16 atoms): 129 s on 16 vCPUs (AMD EPYC).", "HSE06-D3(BJ) single point of a molecule in our DFT code, with a search for lower electronic states, 2 runs (2 to 4 atoms): 19 to 23 s each on 8 vCPUs (AMD EPYC).", "ωB97M-V single point of a molecule in our DFT code, with a search for lower electronic states, 2 runs (2 to 4 atoms): 61 to 66 s each on 8 vCPUs (AMD EPYC).", "r²SCAN+rVV10 single point of a molecule in our DFT code, with a search for lower electronic states, 2 runs (46 atoms): 120 to 147 s each on 16 vCPUs (AMD EPYC, Intel Xeon).", "rev-vdW-DF2 single point of a molecule in our DFT code, with a search for lower electronic states (46 atoms): 56 s on 16 vCPUs (AMD EPYC).", "RPBE single point of a molecule in our DFT code, with a search for lower electronic states (46 atoms): 41 s on 16 vCPUs (Intel Xeon).", "a run of our DFT code that needed more memory (46 atoms): 143 s on 16 vCPUs (AMD EPYC).", "ωB97M-V single point of a molecule in our DFT code, with a search for lower electronic states (46 atoms): 381 s on 32 vCPUs (Intel Xeon).", "r²SCAN+rVV10 single point of the bulk crystal in our DFT code, with a search for lower electronic states (8 atoms): 5 s on 16 vCPUs (AMD EPYC).", "rev-vdW-DF2 single point of the bulk crystal in our DFT code, with a search for lower electronic states (8 atoms): 5 s on 16 vCPUs (AMD EPYC).", "RPBE single point of the bulk crystal in our DFT code, with a search for lower electronic states (8 atoms): 4 s on 16 vCPUs (AMD EPYC).", "HSE06-D3(BJ) single point of the bulk crystal in our DFT code, with a search for lower electronic states (8 atoms): 56 s on 16 vCPUs (AMD EPYC).", "ωB97M-V single point of the bulk crystal in our DFT code, with a search for lower electronic states (8 atoms): 18 s on one H200."]}